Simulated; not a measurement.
{"formula": "Ba2SnO4", "space_group": "I4/mmm", "property": "point defect", "of": {"defect": "Ba on Sn's site"}, "method": {"name": "r²SCAN supercell at one k-point, searched from several starting structures in PBEsol, relaxed in VASP, given its energies by single points in our DFT code, corrected for its size, and set against HSE06's band edges", "program": "VASP 6.6.1 for the supercells' structures, with our DFT code for their energies, our DFT code for the band edges and the permittivity, and pydefect 0.10.1 for the correction", "known_error": "This sort of defect wasn't checked systematically, but donors' levels deeper than 0.1 eV were 0.4 eV from measured ones on average, and anion vacancies' 0.6 eV, and localised holes were up to 0.8 eV too deep; formation energies were 0.5 eV off for Schottky and Frenkel pairs, nearly all in halides, and a like calculation of neutral oxygen vacancies was 0.8 eV off. All those tests but the oxygen vacancies' had VASP's energies for the supercells, and not our DFT code's. The cells weren't relaxed again in our DFT code, which would usually change the energies only slightly. A capture's relaxation and emission peak are more sensitive to that."}, "notes": ["Charges from +2 to −2 were calculated, in a supercell of 63 atoms whose images lie 11.1 Å apart. There, at one k-point, VASP relaxed 18 defect structures with PBEsol, and then, with r²SCAN, the best at each charge that the defect held. A relaxation stops, often at its first step in the second functional, once it is predicted to gain under 4 meV more in the first or 8 meV in the second, and that gain is counted. One that runs out of steps may have up to 50 meV left. The size correction (after Kumagai and Oba) uses a static permittivity of 12.9 to 19.6 by axis.", "The remaining notes are on the crystal's structure and ground state.", "The gap in r²SCAN is typically 20 to 30% too narrow, by our tests."], "caution": "Some of these results are doubtful; see the notes after them.", "structure": {"cell": {"a": 4.159, "c": 13.311}, "sites": [["Ba", "4e", 0, 0, 0.3538], ["Sn", "2a", 0, 0, 0], ["O", "4c", 0, 0.5, 0], ["O", "4e", 0, 0, 0.1552]], "relaxed_in": "r²SCAN", "starting_structure": "a measured one from the Crystallography Open Database"}, "values": {"host_band_gap_eV": 4.37, "stable_charges": null, "transition_levels": [{"charges": "0/-1", "above_valence_band_eV": null, "below_conduction_band_eV": null}, {"charges": "-1/-2", "above_valence_band_eV": 2.33, "below_conduction_band_eV": 2.04, "kind": "hole localised at the defect"}], "formation_energy_with_fermi_level_at_valence_band_top_eV": {"0": null, "-1": 5.28, "-2": 7.61}, "formation_energy_with_fermi_level_in_mid_gap_eV": 3.09, "growth_for_these_energies": {"favours_the_defect": "most", "chemical_potentials_from_elements_at_0_K_eV": {"Ba": -4.42, "Sn": -5.04}, "in_equilibrium_with": ["O₂ gas at 1000 K and 1 bar", "solid BaO from the Materials Project"]}, "opposite_growth": {"chemical_potentials_from_elements_at_0_K_eV": {"Ba": -2.74, "Sn": 0.0}, "in_equilibrium_with": ["elemental Sn", "solid Ba₃Sn₂O₇ from the Materials Project"], "adds_to_formation_energy_eV": 3.37}, "unpaired_electrons": {"-1": 1, "-2": 0}, "capture_of_a_carrier": {"charge_before": -1, "captures": "electron", "zero_phonon_line_eV": 2.04, "relaxation_energy_eV": 0.55, "mean_phonon_energy_meV": 58, "huang_rhys_factor": null, "classical_barrier_to_nonradiative_capture_eV": 1.0, "emission_peak_if_radiative_eV": 1.49, "emission_width_at_300_K_eV": 0.47}}, "ground_state": {"method": "r²SCAN", "program": "our DFT code", "energy_above_hull_meV_per_atom": 0, "magnetic_order": "none"}, "notes_on_the_results": {"notes": ["Aligned by the mean electrostatic potential, HSE06's valence-band top lies 0.77 eV below r²SCAN's, and its conduction-band bottom 0.16 eV above r²SCAN's, whose gap is 3.44 eV with the supercell's settings. These values leave out spin–orbit coupling, which hardly changes the ground state's gap. Unless it is said below, a deep level stays put while those edges move, so its depth changes by that edge's shift.", "The formation energies and levels are from single points in our DFT code with r²SCAN, at the same k-point, on the structures that VASP relaxed: the perfect cell's and the defect's at charges of +2, +1, 0, −1 and −2, and also as the trapped hole distorts it. The elements' energies are our DFT code's too, as the chemical potentials are. The structures, the spins, the orbitals that decide which states count and the relaxation that follows a capture are VASP's. So are r²SCAN's own gap and band edges above, and the energy by which the perfect crystal traps a carrier, which therefore compares only roughly with the energies here.", "The level (0/−1) isn't given: a further hole may well be held like the one before it, but this method can't show how deeply. At the level (−1/−2) the hole is localised on a pair of O that were 4.94 Å apart. Its energy is taken from the orbital that it empties, in the distorted cell with that orbital filled, since r²SCAN would spread it out, and moves with the valence-band top from r²SCAN to HSE06.", "At a charge of −2, it has 6 O at 2.35 to 2.61 Å, where Sn had 6 O at 2.08 Å, and one O atom has moved 0.9 Å off its site. At a charge of +1, with one unpaired electron and 85% of the atoms' spin on two O, it has 6 O at 2.36 to 2.66 Å, where Sn had 6 O at 2.08 Å, and lies 0.5 Å off the site, and one O atom has moved 1.6 Å away from the defect's site. At a charge of −1 the defect has the localised hole. It is shared by two O, which close from 4.94 to 4.79 Å and hold 40% and 37% of its orbital. Farther out, one O at 3.29 Å moves most, by 0.69 Å.", "At a charge of −1 the defect can capture an electron from the conduction-band bottom, which frees 2.04 eV. The atoms then move, by 6.7 amu^½ Å in mass-weighted distance, and give 0.55 eV to phonons, so the emission peaks at 1.49 eV. Of that relaxation, 0.28 eV is the correction for the cell's size, mostly for the ions' polarisation beyond it. The motion and its forces are only those within the cell. By the forces that set off that motion, the phonons' mean energy is 58 meV, and so the Huang–Rhys factor is 9.6. That makes the band 0.42 eV wide at half its height in the cold, and 0.47 eV at 300 K. The two states' parabolas cross 1.00 eV up, which is the classical barrier to capture without light. Any error in HSE06's gap passes into these energies. Stiff modes rule the phonons' mean energy, and far softer ones the atoms' motion, so that Huang–Rhys factor can't be trusted. In our tests in GaN, this method's emission peaks were 0.15 to 0.9 eV too low.", "These further numbers aren't settled. A state at a charge of 0 isn't counted, since this method can't put a further, loosely held hole on the same footing as the trapped first one. If it is counted, then by r²SCAN's own states, at +2, +1, 0, −1 and −2, without the trapped one, the metastable (0/−1) lies 0.97 eV above the valence-band top, and (+1/−1) lies 1.37 eV above the valence-band top.", "By this method a hole also traps itself in the perfect crystal, by 0.44 eV, so no more than the rest of its depth binds it to the defect. Whether a charge more positive than 0 is stable isn't known, since that turns on an energy that this method can't give.", "These numbers aren't settled, and are only for information. The charges that came out stable are +1, −1 and −2. With the Fermi level at the valence-band top, the formation energy came out at 2.77 eV at a charge of +1 and 5.19 eV or less at 0. A bound isn't a run's energy, but that of the next charge with a weakly bound carrier added. Counted from the valence-band top, the runs put the level (+1/−1) at 1.25 eV.", "O₂ is taken as no richer than at 1000 K and 1 bar, and all else is at 0 K. With the Fermi level less than 0.57 eV below the conduction-band bottom its energy is below zero, so it would form until it had pushed the Fermi level back.", "Only the nearest neighbours are listed, so longer bonds may be left out. HSE06 often makes so wide a gap too narrow, by a few tenths of an eV or, in the widest, by over 2 eV, so levels may lie further from one edge or both than is given, and one just inside the true gap may be missed. The edges' error also passes into the formation energies of charged states, and of those with a shallow or localised carrier."]}, "run_times": {"this_property": ["Our DFT code, r²SCAN single point, 8 runs: from 4 s (7 atoms, 72 k-points) to 2.9 min (63 atoms, 1 k-point, spin-polarised, charged cell) on 4 vCPUs (Intel Xeon), summing to 12 min.", "Our DFT code, HSE06 single point with band energies (7 atoms, 75 k-points, bands at 4 k-points): 42 s on 16 vCPUs (Intel Xeon).", "Our DFT code, r²SCAN single point with band energies, 2 runs (7 atoms, 147 k-points): 4 s (bands at 4 k-points) and 10 s (bands at 19 k-points) on 4 vCPUs (Intel Xeon).", "Our DFT code, r²SCAN DFPT Γ-point phonons, permittivity and Born charges with their ground state (7 atoms, 72 k-points, 72-point k-mesh for the field's response in a reduced basis): 4.4 min on 4 vCPUs (Intel Xeon).", "pydefect, finite-size charge corrections, 26 runs: 2 to 5 s each on 4 vCPUs, summing to 62 s.", "Its runs, timed or not, include those on the perfect crystal, and any on an element, but not those behind its hull of competing phases."]}}